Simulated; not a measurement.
{"material": "amorphous Sm₀.₈Zr₀.₂O₁.₁₆N₀.₂₉ on 4H-SiC", "family": "amorphous insulators on GaN and silicon carbide", "design": {"channel": "4H-SiC", "host": "Sm", "guest": "Zr", "share": 0.2, "nitrogen": 0.2}, "what": "one periodic stack of amorphous Sm₀.₈Zr₀.₂O₁.₁₆N₀.₂₉ and 4H-SiC(0001), with two interfaces", "formula": "Sm28Zr7C120H24N12O50Si120", "method": "Quenched from the melt with the learned potential PET-MAD, and partly relaxed in r²SCAN (our DFT code) with the channel's inner planes held. The barriers use this stack's line-up, HSE06 edges for the channel, and dielectric-dependent PBE0 edges for the vibrating glass. The channel is two mirrored halves, whose backs are capped with hydrogen and face each other across a gap.", "check_against_measurements": {"summary": "Barriers for holes were compared with 18 photoemission values from three groups, mostly of simple oxides on GaN. A change of insulator within one group's values was 0.63 eV off, against 1.03 eV for predicting no change, but among the metal oxides alone it was hardly better than predicting no change. Barriers for electrons failed the same check (1.6 eV off, no better than no change), and oxynitrides, the interface's own dipole and the other properties are unchecked.", "properties": {"barrier for holes": {"bar": "missed, with an error in a change of 0.63 eV, where 0.5 was allowed and predicting no change gives 1.03", "least_change_taken_as_resolved": "0.65 eV"}}, "failed": {"barrier for electrons": "an error in a change of 1.63 eV, against a bar of 0.50 and 1.60 for predicting no change"}}, "known_limit": "Against 12 measured cases on GaN and SiC, ten of this method's conduction edges were within about 0.8 eV, as often high as low. MgO's was about 3 eV too low, and that of an oxide of Al and Ti 1.5 eV too high. So a change in the barrier for electrons between insulators was no better than predicting none. Where our DFT code holds a lanthanide's 4f shell in the core, it uses pslibrary's PAW files with an added f projector. That projector was set by agreement with VASP, so a repeat in VASP isn't wholly independent.", "caveats": ["The learned potential treated Sm as Y. DFT has Sm with its 4f shell in the core, so the edges leave out any 4f levels.", "By our own rule, a cell is partly crystallised if its cations' strongest Bragg peak is over half a perfect crystal's. Glassy ones have 0.15 to 0.4 of it, and some lie between.", "The hybrid's gaps of these glasses can miss those of real films by about 2 eV either way. Silica's is 9.9 eV against a measured 8.9 (Afanas'ev and Stesmans, 2000), and MgO's barriers on GaN are 2.3 eV for holes and 0.1 for electrons, against a measured 1.2 and 2.8 (Supardan and colleagues, 2019)."], "quench_ps": 13.8, "partly_crystallised": false, "strongest_bragg_peak_of_the_cations": 0.289, "barriers_ev": {"electrons": -0.945, "holes": 1.883}, "r2scan_gap_at_one_k_point_ev": 1.23, "largest_force_left_ev_angstrom": 0.301, "structure_from_learned_potential": {"lattice_angstrom": [[9.228, 5.328, 0.0], [-9.228, 5.328, 0.0], [0.0, 0.0, 44.948]], "sites_fractional": [["Si", 0.0004, 0.5026, 0.607], ["Si", 0.1667, 0.8341, 0.6113], ["Si", 0.9935, 0.999, 0.6112], ["Si", 0.1596, 0.3328, 0.6103], ["Si", 0.3315, 0.6616, 0.61], ["Si", 0.3266, 0.1621, 0.6096], ["Si", 0.4959, 0.4902, 0.612], ["Si", 0.6616, 0.8283, 0.6101], ["Si", 0.4984, 0.0039, 0.6104], ["Si", 0.6752, 0.3384, 0.6081], ["Si", 0.8316, 0.6664, 0.6078], ["Si", 0.8277, 0.1645, 0.6104], ["C", 0.1685, 0.6683, 0.5956], ["C", 0.331, 0.9991, 0.5957], ["C", 0.1612, 0.1661, 0.5968], ["C", 0.3309, 0.4951, 0.5966], ["C", 0.4973, 0.8334, 0.597], ["C", 0.499, 0.3283, 0.5963], ["C", 0.6609, 0.6619, 0.596], ["C", 0.8282, 0.9973, 0.5965], ["C", 0.6652, 0.1662, 0.5954], ["C", 0.8359, 0.5039, 0.5936], ["C", 0.9996, 0.8356, 0.5963], ["C", 0.9953, 0.3315, 0.5954], ["Si", 0.1674, 0.6675, 0.5537], ["Si", 0.3331, 0.9998, 0.5539], ["Si", 0.1656, 0.1666, 0.5541], ["Si", 0.3329, 0.4989, 0.5542], ["Si", 0.4995, 0.8335, 0.5542], ["Si", 0.4996, 0.3324, 0.5541], ["Si", 0.6651, 0.6657, 0.5539], ["Si", 0.8324, 0.9993, 0.5541], ["Si", 0.6661, 0.1661, 0.5536], ["Si", 0.8337, 0.5007, 0.5526], ["Si", 0.0004, 0.8344, 0.5541], ["Si", 0.9993, 0.3327, 0.5535], ["C", 0.1667, 0.5, 0.5398], ["C", 0.3333, 0.8333, 0.5398], ["C", 0.1667, 1.0, 0.5398], ["C", 0.3333, 0.3333, 0.5398], ["C", 0.5, 0.6667, 0.5398], ["C", 0.5, 0.1667, 0.5398], ["C", 0.6667, 0.5, 0.5398], ["C", 0.8333, 0.8333, 0.5398], ["C", 0.6667, 1.0, 0.5398], ["C", 0.8333, 0.3333, 0.5398], ["C", 0.0, 0.6667, 0.5398], ["C", 0.0, 0.1667, 0.5398], ["Si", 0.1667, 0.5, 0.4977], ["Si", 0.3333, 0.8333, 0.4977], ["Si", 0.1667, 1.0, 0.4977], ["Si", 0.3333, 0.3333, 0.4977], ["Si", 0.5, 0.6667, 0.4977], ["Si", 0.5, 0.1667, 0.4977], ["Si", 0.6667, 0.5, 0.4977], ["Si", 0.8333, 0.8333, 0.4977], ["Si", 0.6667, 1.0, 0.4977], ["Si", 0.8333, 0.3333, 0.4977], ["Si", 0.0, 0.6667, 0.4977], ["Si", 0.0, 0.1667, 0.4977], ["C", 0.1667, 0.6667, 0.4836], ["C", 0.3333, 0.0, 0.4836], ["C", 0.1667, 0.1667, 0.4836], ["C", 0.3333, 0.5, 0.4836], ["C", 0.5, 0.8333, 0.4836], ["C", 0.5, 0.3333, 0.4836], ["C", 0.6667, 0.6667, 0.4836], ["C", 0.8333, 0.0, 0.4836], ["C", 0.6667, 0.1667, 0.4836], ["C", 0.8333, 0.5, 0.4836], ["C", 0.0, 0.8333, 0.4836], ["C", 0.0, 0.3333, 0.4836], ["Si", 0.1667, 0.6667, 0.4416], ["Si", 0.3333, 0.0, 0.4416], ["Si", 0.1667, 0.1667, 0.4416], ["Si", 0.3333, 0.5, 0.4416], ["Si", 0.5, 0.8333, 0.4416], ["Si", 0.5, 0.3333, 0.4416], ["Si", 0.6667, 0.6667, 0.4416], ["Si", 0.8333, 0.0, 0.4416], ["Si", 0.6667, 0.1667, 0.4416], ["Si", 0.8333, 0.5, 0.4416], ["Si", 0.0, 0.8333, 0.4416], ["Si", 0.0, 0.3333, 0.4416], ["C", 1.0, 0.5, 0.4278], ["C", 0.1667, 0.8333, 0.4278], ["C", 0.0, 0.0, 0.4278], ["C", 0.1667, 0.3333, 0.4278], ["C", 0.3333, 0.6667, 0.4278], ["C", 0.3333, 0.1667, 0.4278], ["C", 0.5, 0.5, 0.4278], ["C", 0.6667, 0.8333, 0.4278], ["C", 0.5, 1.0, 0.4278], ["C", 0.6667, 0.3333, 0.4278], ["C", 0.8333, 0.6667, 0.4278], ["C", 0.8333, 0.1667, 0.4278], ["Si", 1.0, 0.5, 0.3856], ["Si", 0.1667, 0.8333, 0.3856], ["Si", 0.0, 0.0, 0.3856], ["Si", 0.1667, 0.3333, 0.3856], ["Si", 0.3333, 0.6667, 0.3856], ["Si", 0.3333, 0.1667, 0.3856], ["Si", 0.5, 0.5, 0.3856], ["Si", 0.6667, 0.8333, 0.3856], ["Si", 0.5, 1.0, 0.3856], ["Si", 0.6667, 0.3333, 0.3856], ["Si", 0.8333, 0.6667, 0.3856], ["Si", 0.8333, 0.1667, 0.3856], ["C", 0.1667, 0.6667, 0.3716], ["C", 0.3333, 0.0, 0.3716], ["C", 0.1667, 0.1667, 0.3716], ["C", 0.3333, 0.5, 0.3716], ["C", 0.5, 0.8333, 0.3716], ["C", 0.5, 0.3333, 0.3716], ["C", 0.6667, 0.6667, 0.3716], ["C", 0.8333, 0.0, 0.3716], ["C", 0.6667, 0.1667, 0.3716], ["C", 0.8333, 0.5, 0.3716], ["C", 0.0, 0.8333, 0.3716], ["C", 0.0, 0.3333, 0.3716], ["H", 0.1667, 0.6667, 0.3478], ["H", 0.3333, 0.0, 0.3478], ["H", 0.1667, 0.1667, 0.3478], ["H", 0.3333, 0.5, 0.3478], ["H", 0.5, 0.8333, 0.3478], ["H", 0.5, 0.3333, 0.3478], ["H", 0.6667, 0.6667, 0.3478], ["H", 0.8333, 0.0, 0.3478], ["H", 0.6667, 0.1667, 0.3478], ["H", 0.8333, 0.5, 0.3478], ["H", 0.0, 0.8333, 0.3478], ["H", 0.0, 0.3333, 0.3478], ["Si", 0.0009, 0.5102, 0.0003], ["Si", 0.1654, 0.8347, 0.9973], ["Si", 0.0042, 0.003, 0.9974], ["Si", 0.1655, 0.3364, 0.9994], ["Si", 0.3302, 0.67, 0.9998], ["Si", 0.3416, 0.1743, 0.9956], ["Si", 0.4973, 0.5061, 0.0023], ["Si", 0.6659, 0.8318, 0.0012], ["Si", 0.5017, 0.9993, 0.9986], ["Si", 0.6749, 0.3326, 0.0005], ["Si", 0.8265, 0.662, 0.0003], ["Si", 0.8307, 0.1638, 0.0009], ["C", 0.1683, 0.6733, 0.0143], ["C", 0.3337, 0.003, 0.0116], ["C", 0.1706, 0.1697, 0.0119], ["C", 0.3288, 0.5017, 0.0145], ["C", 0.5, 0.8336, 0.0141], ["C", 0.5045, 0.3376, 0.0126], ["C", 0.6657, 0.668, 0.0156], ["C", 0.8361, 0.9996, 0.0136], ["C", 0.6659, 0.1637, 0.0146], ["C", 0.833, 0.5014, 0.0154], ["C", 0.9983, 0.8332, 0.012], ["C", 0.998, 0.3354, 0.0132], ["Si", 0.1672, 0.6686, 0.0559], ["Si", 0.333, 0.0005, 0.0546], ["Si", 0.1677, 0.1669, 0.0548], ["Si", 0.3319, 0.5001, 0.0562], ["Si", 0.4997, 0.8335, 0.0559], ["Si", 0.5005, 0.3334, 0.0553], ["Si", 0.6667, 0.6669, 0.0568], ["Si", 0.8343, 0.9999, 0.0558], ["Si", 0.6663, 0.1659, 0.0562], ["Si", 0.8332, 0.5003, 0.0564], ["Si", 0.0002, 0.8335, 0.055], ["Si", 0.9997, 0.3338, 0.0556], ["C", 0.1667, 0.5, 0.0699], ["C", 0.3333, 0.8333, 0.0699], ["C", 0.1667, 1.0, 0.0699], ["C", 0.3333, 0.3333, 0.0699], ["C", 0.5, 0.6667, 0.0699], ["C", 0.5, 0.1667, 0.0699], ["C", 0.6667, 0.5, 0.0699], ["C", 0.8333, 0.8333, 0.0699], ["C", 0.6667, 1.0, 0.0699], ["C", 0.8333, 0.3333, 0.0699], ["C", 0.0, 0.6667, 0.0699], ["C", 0.0, 0.1667, 0.0699], ["Si", 0.1667, 0.5, 0.112], ["Si", 0.3333, 0.8333, 0.112], ["Si", 0.1667, 1.0, 0.112], ["Si", 0.3333, 0.3333, 0.112], ["Si", 0.5, 0.6667, 0.112], ["Si", 0.5, 0.1667, 0.112], ["Si", 0.6667, 0.5, 0.112], ["Si", 0.8333, 0.8333, 0.112], ["Si", 0.6667, 1.0, 0.112], ["Si", 0.8333, 0.3333, 0.112], ["Si", 0.0, 0.6667, 0.112], ["Si", 0.0, 0.1667, 0.112], ["C", 0.1667, 0.6667, 0.1261], ["C", 0.3333, 0.0, 0.1261], ["C", 0.1667, 0.1667, 0.1261], ["C", 0.3333, 0.5, 0.1261], ["C", 0.5, 0.8333, 0.1261], ["C", 0.5, 0.3333, 0.1261], ["C", 0.6667, 0.6667, 0.1261], ["C", 0.8333, 0.0, 0.1261], ["C", 0.6667, 0.1667, 0.1261], ["C", 0.8333, 0.5, 0.1261], ["C", 0.0, 0.8333, 0.1261], ["C", 0.0, 0.3333, 0.1261], ["Si", 0.1667, 0.6667, 0.1681], ["Si", 0.3333, 0.0, 0.1681], ["Si", 0.1667, 0.1667, 0.1681], ["Si", 0.3333, 0.5, 0.1681], ["Si", 0.5, 0.8333, 0.1681], ["Si", 0.5, 0.3333, 0.1681], ["Si", 0.6667, 0.6667, 0.1681], ["Si", 0.8333, 0.0, 0.1681], ["Si", 0.6667, 0.1667, 0.1681], ["Si", 0.8333, 0.5, 0.1681], ["Si", 0.0, 0.8333, 0.1681], ["Si", 0.0, 0.3333, 0.1681], ["C", 1.0, 0.5, 0.1819], ["C", 0.1667, 0.8333, 0.1819], ["C", 0.0, 0.0, 0.1819], ["C", 0.1667, 0.3333, 0.1819], ["C", 0.3333, 0.6667, 0.1819], ["C", 0.3333, 0.1667, 0.1819], ["C", 0.5, 0.5, 0.1819], ["C", 0.6667, 0.8333, 0.1819], ["C", 0.5, 1.0, 0.1819], ["C", 0.6667, 0.3333, 0.1819], ["C", 0.8333, 0.6667, 0.1819], ["C", 0.8333, 0.1667, 0.1819], ["Si", 1.0, 0.5, 0.2241], ["Si", 0.1667, 0.8333, 0.2241], ["Si", 0.0, 0.0, 0.2241], ["Si", 0.1667, 0.3333, 0.2241], ["Si", 0.3333, 0.6667, 0.2241], ["Si", 0.3333, 0.1667, 0.2241], ["Si", 0.5, 0.5, 0.2241], ["Si", 0.6667, 0.8333, 0.2241], ["Si", 0.5, 1.0, 0.2241], ["Si", 0.6667, 0.3333, 0.2241], ["Si", 0.8333, 0.6667, 0.2241], ["Si", 0.8333, 0.1667, 0.2241], ["C", 0.1667, 0.6667, 0.2381], ["C", 0.3333, 0.0, 0.2381], ["C", 0.1667, 0.1667, 0.2381], ["C", 0.3333, 0.5, 0.2381], ["C", 0.5, 0.8333, 0.2381], ["C", 0.5, 0.3333, 0.2381], ["C", 0.6667, 0.6667, 0.2381], ["C", 0.8333, 0.0, 0.2381], ["C", 0.6667, 0.1667, 0.2381], ["C", 0.8333, 0.5, 0.2381], ["C", 0.0, 0.8333, 0.2381], ["C", 0.0, 0.3333, 0.2381], ["H", 0.1667, 0.6667, 0.2619], ["H", 0.3333, 0.0, 0.2619], ["H", 0.1667, 0.1667, 0.2619], ["H", 0.3333, 0.5, 0.2619], ["H", 0.5, 0.8333, 0.2619], ["H", 0.5, 0.3333, 0.2619], ["H", 0.6667, 0.6667, 0.2619], ["H", 0.8333, 0.0, 0.2619], ["H", 0.6667, 0.1667, 0.2619], ["H", 0.8333, 0.5, 0.2619], ["H", 0.0, 0.8333, 0.2619], ["H", 0.0, 0.3333, 0.2619], ["Sm", 0.8096, 0.3022, 0.7391], ["O", 0.1601, 0.8388, 0.9598], ["Sm", 0.7274, 0.4273, 0.8698], ["N", 0.3616, 0.1921, 0.9567], ["O", 0.0027, 0.5064, 0.6439], ["O", 0.6044, 0.7789, 0.7746], ["Sm", 0.6678, 0.6473, 0.6744], ["O", 0.6562, 0.1333, 0.773], ["O", 0.5676, 0.4586, 0.8423], ["N", 0.1669, 0.8125, 0.7113], ["O", 0.297, 0.6179, 0.7083], ["O", 0.4977, 0.0172, 0.6475], ["O", 0.6647, 0.824, 0.9646], ["O", 0.8329, 0.0571, 0.8538], ["O", 0.0196, 0.6641, 0.7686], ["Sm", 0.9863, 0.661, 0.6745], ["Zr", 0.1397, 0.6394, 0.7344], ["N", 0.9609, 0.483, 0.7068], ["O", 0.3225, 0.1369, 0.8292], ["O", 0.3122, 0.1499, 0.6464], ["Sm", 0.3516, 0.8198, 0.6746], ["O", 0.4932, 0.5247, 0.9662], ["O", 0.3321, 0.6502, 0.6466], ["O", 0.0073, 0.0115, 0.9604], ["O", 0.7058, 0.3549, 0.6438], ["Zr", 0.6053, 0.9636, 0.8674], ["O", 0.3622, 0.5432, 0.8109], ["Sm", 0.4813, 0.6788, 0.9353], ["O", 0.8006, 0.6427, 0.9642], ["N", 0.5298, 0.5565, 0.7182], ["Sm", 0.5915, 0.5744, 0.7995], ["N", 0.4938, 0.4708, 0.65], ["Zr", 0.4922, 0.7122, 0.735], ["O", 0.2139, 0.7588, 0.8316], ["O", 0.6927, 0.3291, 0.9645], ["N", 0.0032, 0.5327, 0.9635], ["Sm", 0.7866, 0.9238, 0.8109], ["Zr", 0.2832, 0.9541, 0.8546], ["Zr", 0.9684, 0.3397, 0.6712], ["O", 0.8281, 0.7443, 0.7955], ["N", 0.2505, 0.2791, 0.7717], ["Zr", 0.1937, 0.0913, 0.7911], ["O", 0.9839, 0.0022, 0.6482], ["O", 0.5693, 0.8898, 0.7085], ["O", 0.6595, 0.819, 0.6473], ["O", 0.9956, 0.1805, 0.9054], ["O", 0.6293, 0.8739, 0.9052], ["O", 0.3983, 0.9305, 0.8884], ["Sm", 0.5905, 0.4248, 0.9425], ["O", 0.0313, 0.3544, 0.7601], ["N", 0.8253, 0.167, 0.6489], ["Sm", 0.9292, 0.2996, 0.8667], ["O", 0.1589, 0.3407, 0.9625], ["O", 0.5052, 0.9946, 0.9626], ["Sm", 0.3234, 0.453, 0.6799], ["N", 0.1713, 0.8358, 0.6494], ["Sm", 0.3493, 0.9948, 0.9342], ["Sm", 0.524, 0.233, 0.6685], ["O", 0.8949, 0.4664, 0.8361], ["Sm", 0.9581, 0.6514, 0.9331], ["Zr", 0.085, 0.2055, 0.7378], ["Sm", 0.9722, 0.3503, 0.9408], ["Sm", 0.4495, 0.3229, 0.7399], ["Sm", 0.407, 0.774, 0.8082], ["O", 0.9071, 0.1849, 0.7097], ["Sm", 0.5503, 0.2045, 0.807], ["O", 0.3293, 0.6753, 0.9636], ["N", 0.2297, 0.2359, 0.7065], ["Sm", 0.9199, 0.777, 0.7464], ["O", 0.0343, 0.0037, 0.7551], ["O", 0.3714, 0.0959, 0.7711], ["O", 0.3921, 0.4605, 0.9076], ["O", 0.882, 0.817, 0.6994], ["O", 0.1409, 0.3395, 0.6477], ["N", 0.5674, 0.216, 0.7162], ["Sm", 0.1452, 0.007, 0.6788], ["O", 0.3451, 0.7609, 0.7594], ["Sm", 0.0692, 0.0952, 0.8612], ["Sm", 0.4031, 0.504, 0.86], ["O", 0.6042, 0.4009, 0.7779], ["Sm", 0.9926, 0.6832, 0.8171], ["Sm", 0.4747, 0.0118, 0.7426], ["Sm", 0.7919, 0.9912, 0.6789], ["O", 0.8299, 0.6601, 0.6441], ["O", 0.2227, 0.0682, 0.8919], ["O", 0.8255, 0.1522, 0.964], ["O", 0.6838, 0.2024, 0.8655], ["O", 0.0633, 0.8955, 0.8414], ["O", 0.9299, 0.4431, 0.9005], ["Sm", 0.2169, 0.2318, 0.9286], ["O", 0.1592, 0.3425, 0.8526], ["N", 0.5832, 0.7958, 0.8394], ["Sm", 0.8209, 0.9896, 0.9354], ["O", 0.0291, 0.1169, 0.8112], ["Sm", 0.1456, 0.364, 0.8021], ["O", 0.4733, 0.9905, 0.8304], ["O", 0.7388, 0.551, 0.9071]]}, "structure_after_r2scan": {"lattice_angstrom": [[9.228, 5.328, 0.0], [-9.228, 5.328, 0.0], [0.0, 0.0, 44.948]], "sites_fractional": [["Si", 0.0006, 0.4999, 0.6069], ["Si", 0.1674, 0.8321, 0.6112], ["Si", 0.995, 0.9985, 0.6104], ["Si", 0.1584, 0.3292, 0.6089], ["Si", 0.3294, 0.6582, 0.6092], ["Si", 0.3325, 0.1645, 0.6102], ["Si", 0.4972, 0.4936, 0.6106], ["Si", 0.6617, 0.8275, 0.6095], ["Si", 0.497, 0.9972, 0.6093], ["Si", 0.6726, 0.3414, 0.6084], ["Si", 0.831, 0.6673, 0.6075], ["Si", 0.8252, 0.1648, 0.6113], ["C", 0.1674, 0.6664, 0.5953], ["C", 0.3318, 0.9986, 0.5959], ["C", 0.1643, 0.1647, 0.5967], ["C", 0.3296, 0.4934, 0.5957], ["C", 0.4965, 0.8297, 0.5961], ["C", 0.4994, 0.3303, 0.5958], ["C", 0.662, 0.6631, 0.5952], ["C", 0.8285, 0.9984, 0.5967], ["C", 0.663, 0.1666, 0.5961], ["C", 0.8363, 0.5038, 0.594], ["C", 0.0002, 0.8347, 0.5961], ["C", 0.9938, 0.329, 0.5951], ["Si", 0.1671, 0.6672, 0.5535], ["Si", 0.333, 0.9998, 0.5539], ["Si", 0.1665, 0.1663, 0.554], ["Si", 0.3327, 0.4986, 0.5537], ["Si", 0.4992, 0.8326, 0.5538], ["Si", 0.4996, 0.3326, 0.5538], ["Si", 0.6654, 0.6659, 0.5535], ["Si", 0.8324, 0.9999, 0.5541], ["Si", 0.6659, 0.1665, 0.5538], ["Si", 0.8339, 0.5007, 0.5527], ["Si", 0.0006, 0.834, 0.554], ["Si", 0.9986, 0.332, 0.5534], ["C", 0.1667, 0.5, 0.5398], ["C", 0.3333, 0.8333, 0.5398], ["C", 0.1667, 1.0, 0.5398], ["C", 0.3333, 0.3333, 0.5398], ["C", 0.5, 0.6667, 0.5398], ["C", 0.5, 0.1667, 0.5398], ["C", 0.6667, 0.5, 0.5398], ["C", 0.8333, 0.8333, 0.5398], ["C", 0.6667, 1.0, 0.5398], ["C", 0.8333, 0.3333, 0.5398], ["C", 0.0, 0.6667, 0.5398], ["C", 0.0, 0.1667, 0.5398], ["Si", 0.1667, 0.5, 0.4977], ["Si", 0.3333, 0.8333, 0.4977], ["Si", 0.1667, 1.0, 0.4977], ["Si", 0.3333, 0.3333, 0.4977], ["Si", 0.5, 0.6667, 0.4977], ["Si", 0.5, 0.1667, 0.4977], ["Si", 0.6667, 0.5, 0.4977], ["Si", 0.8333, 0.8333, 0.4977], ["Si", 0.6667, 1.0, 0.4977], ["Si", 0.8333, 0.3333, 0.4977], ["Si", 0.0, 0.6667, 0.4977], ["Si", 0.0, 0.1667, 0.4977], ["C", 0.1667, 0.6667, 0.4836], ["C", 0.3333, 0.0, 0.4836], ["C", 0.1667, 0.1667, 0.4836], ["C", 0.3333, 0.5, 0.4836], ["C", 0.5, 0.8333, 0.4836], ["C", 0.5, 0.3333, 0.4836], ["C", 0.6667, 0.6667, 0.4836], ["C", 0.8333, 0.0, 0.4836], ["C", 0.6667, 0.1667, 0.4836], ["C", 0.8333, 0.5, 0.4836], ["C", 0.0, 0.8333, 0.4836], ["C", 0.0, 0.3333, 0.4836], ["Si", 0.1667, 0.6667, 0.4416], ["Si", 0.3333, 0.0, 0.4416], ["Si", 0.1667, 0.1667, 0.4416], ["Si", 0.3333, 0.5, 0.4416], ["Si", 0.5, 0.8333, 0.4416], ["Si", 0.5, 0.3333, 0.4416], ["Si", 0.6667, 0.6667, 0.4416], ["Si", 0.8333, 0.0, 0.4416], ["Si", 0.6667, 0.1667, 0.4416], ["Si", 0.8333, 0.5, 0.4416], ["Si", 0.0, 0.8333, 0.4416], ["Si", 0.0, 0.3333, 0.4416], ["C", 1.0, 0.5, 0.4278], ["C", 0.1667, 0.8333, 0.4278], ["C", 0.0, 0.0, 0.4278], ["C", 0.1667, 0.3333, 0.4278], ["C", 0.3333, 0.6667, 0.4278], ["C", 0.3333, 0.1667, 0.4278], ["C", 0.5, 0.5, 0.4278], ["C", 0.6667, 0.8333, 0.4278], ["C", 0.5, 1.0, 0.4278], ["C", 0.6667, 0.3333, 0.4278], ["C", 0.8333, 0.6667, 0.4278], ["C", 0.8333, 0.1667, 0.4278], ["Si", 1.0, 0.5, 0.3856], ["Si", 0.1667, 0.8333, 0.3856], ["Si", 0.0, 0.0, 0.3856], ["Si", 0.1667, 0.3333, 0.3856], ["Si", 0.3333, 0.6667, 0.3856], ["Si", 0.3333, 0.1667, 0.3856], ["Si", 0.5, 0.5, 0.3856], ["Si", 0.6667, 0.8333, 0.3856], ["Si", 0.5, 1.0, 0.3856], ["Si", 0.6667, 0.3333, 0.3856], ["Si", 0.8333, 0.6667, 0.3856], ["Si", 0.8333, 0.1667, 0.3856], ["C", 0.1667, 0.6667, 0.3716], ["C", 0.3333, 0.0, 0.3716], ["C", 0.1667, 0.1667, 0.3716], ["C", 0.3333, 0.5, 0.3716], ["C", 0.5, 0.8333, 0.3716], ["C", 0.5, 0.3333, 0.3716], ["C", 0.6667, 0.6667, 0.3716], ["C", 0.8333, 0.0, 0.3716], ["C", 0.6667, 0.1667, 0.3716], ["C", 0.8333, 0.5, 0.3716], ["C", 0.0, 0.8333, 0.3716], ["C", 0.0, 0.3333, 0.3716], ["H", 0.1667, 0.6667, 0.3478], ["H", 0.3333, 0.0, 0.3478], ["H", 0.1667, 0.1667, 0.3478], ["H", 0.3333, 0.5, 0.3478], ["H", 0.5, 0.8333, 0.3478], ["H", 0.5, 0.3333, 0.3478], ["H", 0.6667, 0.6667, 0.3478], ["H", 0.8333, 0.0, 0.3478], ["H", 0.6667, 0.1667, 0.3478], ["H", 0.8333, 0.5, 0.3478], ["H", 0.0, 0.8333, 0.3478], ["H", 0.0, 0.3333, 0.3478], ["Si", 0.0027, 0.5129, 0.0009], ["Si", 0.1683, 0.8362, 0.9993], ["Si", 0.0061, 0.0018, 0.9986], ["Si", 0.1645, 0.3367, 0.9998], ["Si", 0.3304, 0.6702, 0.0008], ["Si", 0.3433, 0.1739, 0.9961], ["Si", 0.4968, 0.5054, 0.0028], ["Si", 0.6653, 0.8306, 0.0018], ["Si", 0.5037, 0.9985, 0.9997], ["Si", 0.6774, 0.3318, 0.0002], ["Si", 0.8278, 0.6634, 0.0012], ["Si", 0.8296, 0.1594, 0.0018], ["C", 0.1692, 0.6734, 0.0152], ["C", 0.3362, 0.0037, 0.0124], ["C", 0.1718, 0.1707, 0.012], ["C", 0.3284, 0.5011, 0.0148], ["C", 0.5005, 0.8329, 0.0148], ["C", 0.5068, 0.3381, 0.0124], ["C", 0.6656, 0.667, 0.0158], ["C", 0.8366, 0.9972, 0.0142], ["C", 0.6668, 0.1636, 0.0149], ["C", 0.8335, 0.5014, 0.0154], ["C", 0.9996, 0.8328, 0.013], ["C", 0.9968, 0.3349, 0.0131], ["Si", 0.1672, 0.6683, 0.0564], ["Si", 0.3337, 0.0008, 0.0551], ["Si", 0.1681, 0.1672, 0.055], ["Si", 0.3319, 0.5001, 0.0564], ["Si", 0.4997, 0.8332, 0.0562], ["Si", 0.5013, 0.3337, 0.0553], ["Si", 0.6667, 0.6667, 0.0569], ["Si", 0.8342, 0.9992, 0.0561], ["Si", 0.6664, 0.166, 0.0564], ["Si", 0.8331, 0.5001, 0.0565], ["Si", 0.0, 0.8332, 0.0555], ["Si", 0.9993, 0.3338, 0.0557], ["C", 0.1667, 0.5, 0.0699], ["C", 0.3333, 0.8333, 0.0699], ["C", 0.1667, 1.0, 0.0699], ["C", 0.3333, 0.3333, 0.0699], ["C", 0.5, 0.6667, 0.0699], ["C", 0.5, 0.1667, 0.0699], ["C", 0.6667, 0.5, 0.0699], ["C", 0.8333, 0.8333, 0.0699], ["C", 0.6667, 1.0, 0.0699], ["C", 0.8333, 0.3333, 0.0699], ["C", 0.0, 0.6667, 0.0699], ["C", 0.0, 0.1667, 0.0699], ["Si", 0.1667, 0.5, 0.112], ["Si", 0.3333, 0.8333, 0.112], ["Si", 0.1667, 1.0, 0.112], ["Si", 0.3333, 0.3333, 0.112], ["Si", 0.5, 0.6667, 0.112], ["Si", 0.5, 0.1667, 0.112], ["Si", 0.6667, 0.5, 0.112], ["Si", 0.8333, 0.8333, 0.112], ["Si", 0.6667, 1.0, 0.112], ["Si", 0.8333, 0.3333, 0.112], ["Si", 0.0, 0.6667, 0.112], ["Si", 0.0, 0.1667, 0.112], ["C", 0.1667, 0.6667, 0.1261], ["C", 0.3333, 0.0, 0.1261], ["C", 0.1667, 0.1667, 0.1261], ["C", 0.3333, 0.5, 0.1261], ["C", 0.5, 0.8333, 0.1261], ["C", 0.5, 0.3333, 0.1261], ["C", 0.6667, 0.6667, 0.1261], ["C", 0.8333, 0.0, 0.1261], ["C", 0.6667, 0.1667, 0.1261], ["C", 0.8333, 0.5, 0.1261], ["C", 0.0, 0.8333, 0.1261], ["C", 0.0, 0.3333, 0.1261], ["Si", 0.1667, 0.6667, 0.1681], ["Si", 0.3333, 0.0, 0.1681], ["Si", 0.1667, 0.1667, 0.1681], ["Si", 0.3333, 0.5, 0.1681], ["Si", 0.5, 0.8333, 0.1681], ["Si", 0.5, 0.3333, 0.1681], ["Si", 0.6667, 0.6667, 0.1681], ["Si", 0.8333, 0.0, 0.1681], ["Si", 0.6667, 0.1667, 0.1681], ["Si", 0.8333, 0.5, 0.1681], ["Si", 0.0, 0.8333, 0.1681], ["Si", 0.0, 0.3333, 0.1681], ["C", 1.0, 0.5, 0.1819], ["C", 0.1667, 0.8333, 0.1819], ["C", 0.0, 0.0, 0.1819], ["C", 0.1667, 0.3333, 0.1819], ["C", 0.3333, 0.6667, 0.1819], ["C", 0.3333, 0.1667, 0.1819], ["C", 0.5, 0.5, 0.1819], ["C", 0.6667, 0.8333, 0.1819], ["C", 0.5, 1.0, 0.1819], ["C", 0.6667, 0.3333, 0.1819], ["C", 0.8333, 0.6667, 0.1819], ["C", 0.8333, 0.1667, 0.1819], ["Si", 1.0, 0.5, 0.2241], ["Si", 0.1667, 0.8333, 0.2241], ["Si", 0.0, 0.0, 0.2241], ["Si", 0.1667, 0.3333, 0.2241], ["Si", 0.3333, 0.6667, 0.2241], ["Si", 0.3333, 0.1667, 0.2241], ["Si", 0.5, 0.5, 0.2241], ["Si", 0.6667, 0.8333, 0.2241], ["Si", 0.5, 1.0, 0.2241], ["Si", 0.6667, 0.3333, 0.2241], ["Si", 0.8333, 0.6667, 0.2241], ["Si", 0.8333, 0.1667, 0.2241], ["C", 0.1667, 0.6667, 0.2381], ["C", 0.3333, 0.0, 0.2381], ["C", 0.1667, 0.1667, 0.2381], ["C", 0.3333, 0.5, 0.2381], ["C", 0.5, 0.8333, 0.2381], ["C", 0.5, 0.3333, 0.2381], ["C", 0.6667, 0.6667, 0.2381], ["C", 0.8333, 0.0, 0.2381], ["C", 0.6667, 0.1667, 0.2381], ["C", 0.8333, 0.5, 0.2381], ["C", 0.0, 0.8333, 0.2381], ["C", 0.0, 0.3333, 0.2381], ["H", 0.1667, 0.6667, 0.2619], ["H", 0.3333, 0.0, 0.2619], ["H", 0.1667, 0.1667, 0.2619], ["H", 0.3333, 0.5, 0.2619], ["H", 0.5, 0.8333, 0.2619], ["H", 0.5, 0.3333, 0.2619], ["H", 0.6667, 0.6667, 0.2619], ["H", 0.8333, 0.0, 0.2619], ["H", 0.6667, 0.1667, 0.2619], ["H", 0.8333, 0.5, 0.2619], ["H", 0.0, 0.8333, 0.2619], ["H", 0.0, 0.3333, 0.2619], ["Sm", 0.8217, 0.339, 0.7507], ["O", 0.1676, 0.8451, 0.9622], ["Sm", 0.741, 0.4349, 0.8721], ["N", 0.3656, 0.1916, 0.9575], ["O", 0.0053, 0.4972, 0.6436], ["O", 0.6031, 0.8076, 0.7725], ["Sm", 0.6633, 0.6485, 0.6763], ["O", 0.7095, 0.13, 0.7821], ["O", 0.5923, 0.4541, 0.8372], ["N", 0.1534, 0.7847, 0.7133], ["O", 0.3, 0.5889, 0.7076], ["O", 0.4966, 0.9946, 0.6465], ["O", 0.6612, 0.8196, 0.9652], ["O", 0.8359, 0.0586, 0.852], ["O", 0.9923, 0.6019, 0.7662], ["Sm", 0.9785, 0.6481, 0.674], ["Zr", 0.1374, 0.607, 0.7337], ["N", 0.9561, 0.4633, 0.7064], ["O", 0.3408, 0.1421, 0.8329], ["O", 0.3327, 0.1598, 0.6472], ["Sm", 0.3515, 0.8019, 0.6759], ["O", 0.4875, 0.5222, 0.9666], ["O", 0.3248, 0.6382, 0.6455], ["O", 0.0149, 0.0066, 0.9617], ["O", 0.6994, 0.3691, 0.6444], ["Zr", 0.6113, 0.9559, 0.8671], ["O", 0.3884, 0.5403, 0.8092], ["Sm", 0.4756, 0.6805, 0.9348], ["O", 0.8041, 0.6475, 0.9648], ["N", 0.5673, 0.5552, 0.7289], ["Sm", 0.6059, 0.5649, 0.7917], ["N", 0.4972, 0.4839, 0.6483], ["Zr", 0.4852, 0.6877, 0.7361], ["O", 0.2088, 0.7365, 0.8349], ["O", 0.7019, 0.3282, 0.964], ["N", 0.0078, 0.5426, 0.964], ["Sm", 0.7921, 0.9433, 0.8063], ["Zr", 0.2877, 0.941, 0.855], ["Zr", 0.9699, 0.3331, 0.6726], ["O", 0.8347, 0.7477, 0.7919], ["N", 0.2811, 0.2758, 0.7736], ["Zr", 0.2147, 0.0821, 0.7938], ["O", 0.9874, 0.0026, 0.6471], ["O", 0.5739, 0.8566, 0.708], ["O", 0.6573, 0.8189, 0.6463], ["O", 0.999, 0.1805, 0.9045], ["O", 0.6355, 0.8697, 0.9043], ["O", 0.4016, 0.9099, 0.8882], ["Sm", 0.6015, 0.4388, 0.9418], ["O", 0.0636, 0.3618, 0.7567], ["N", 0.8133, 0.1684, 0.6502], ["Sm", 0.9459, 0.3035, 0.8657], ["O", 0.1531, 0.3426, 0.9629], ["O", 0.5131, 0.9931, 0.9638], ["Sm", 0.3143, 0.4169, 0.6774], ["N", 0.1744, 0.8307, 0.6494], ["Sm", 0.356, 0.9909, 0.9344], ["Sm", 0.5493, 0.1987, 0.6707], ["O", 0.8878, 0.4477, 0.8338], ["Sm", 0.9763, 0.6772, 0.9335], ["Zr", 0.1156, 0.2028, 0.7383], ["Sm", 0.9486, 0.3458, 0.942], ["Sm", 0.4674, 0.2947, 0.7412], ["Sm", 0.4052, 0.7617, 0.809], ["O", 0.9671, 0.1855, 0.705], ["Sm", 0.5826, 0.2165, 0.8157], ["O", 0.324, 0.6772, 0.9647], ["N", 0.2659, 0.2218, 0.7091], ["Sm", 0.9407, 0.7731, 0.7434], ["O", 0.0609, 0.0028, 0.7561], ["O", 0.3916, 0.0764, 0.7751], ["O", 0.4136, 0.4534, 0.9072], ["O", 0.8956, 0.8256, 0.698], ["O", 0.1343, 0.3238, 0.6461], ["N", 0.6022, 0.1907, 0.7207], ["Sm", 0.1478, 0.0008, 0.6787], ["O", 0.3279, 0.7185, 0.7601], ["Sm", 0.0818, 0.0946, 0.8601], ["Sm", 0.4465, 0.5251, 0.8587], ["O", 0.6563, 0.3886, 0.7767], ["Sm", 0.9907, 0.6681, 0.8142], ["Sm", 0.5259, 0.9991, 0.7507], ["Sm", 0.799, 0.9872, 0.6797], ["O", 0.826, 0.6681, 0.6438], ["O", 0.206, 0.0201, 0.8908], ["O", 0.8209, 0.138, 0.9653], ["O", 0.6804, 0.1978, 0.8665], ["O", 0.0909, 0.9074, 0.831], ["O", 0.9367, 0.4546, 0.8994], ["Sm", 0.2238, 0.242, 0.9296], ["O", 0.1807, 0.3466, 0.8532], ["N", 0.5886, 0.7864, 0.8402], ["Sm", 0.8293, 0.9816, 0.9351], ["O", 0.0448, 0.1207, 0.81], ["Sm", 0.1653, 0.3654, 0.8015], ["O", 0.4768, 0.9805, 0.8316], ["O", 0.7539, 0.5858, 0.9056]]}, "definitions": "The barrier for holes is the channel's valence edge less the insulator's, and that for electrons is the insulator's conduction edge less the channel's. By our own rule, the glass's valence edge passes over one filled level for every 20 anions, which in oxides usually puts it 0.2 to 0.7 eV under the highest, and with nitrogen can put it further. Its conduction edge passes over up to as many empty levels that are spread over fewer than ten atoms.", "run_times": ["r²SCAN and HSE06 on the channel's crystal in our DFT code (8 atoms): 8 s on 16 vCPUs (Intel Xeon).", "melt, quench and vibrations of the glass with PET-MAD, 6 runs (98 atoms): 1,745 to 1,805 s each on 4 vCPUs (AMD EPYC).", "r²SCAN relaxation of the glass in our DFT code, 6 runs (98 atoms): 233 to 670 s each on 16 vCPUs (Intel Xeon).", "levels of the glass in our DFT code, once with HSE06 and twice with dielectric-dependent PBE0, 6 runs (98 atoms): 422 to 755 s each on 16 vCPUs (Intel Xeon).", "melt and quench of the insulator on the channel with PET-MAD, 10 runs (265 atoms): 437 to 1,484 s each on 16 vCPUs (AMD EPYC, Intel Xeon).", "r²SCAN relaxation of the stack in our DFT code, 10 runs (361 atoms): 215 to 833 s each on 16 vCPUs (Intel Xeon)."]}